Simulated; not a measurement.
{"formula": "C8H12N2S2Zn2", "space_group": "Cmc2_1", "property": "Bader charges", "method": {"name": "r²SCAN+rVV10, with Bader's analysis of the density", "program": "our DFT code", "known_error": "In our tests on over 100 crystals, our DFT code's and VASP's mean charges of an element differed by 0.01 e in the median, and by about 0.3 e at most, in perchlorates, where our DFT code's match a calculation with all the electrons."}, "notes": ["Sites are numbered by element in the order of the structure's list, and are given only where an element's atoms differ by 0.05 e or more.", "A Bader charge is not an oxidation state: in a salt it's usually smaller, and in an alloy it also counts how the atoms share the space.", "Our own script averages the atoms' charges, and gives any maximum of the density on a bond between two like atoms of a non-metal or metalloid to those atoms.", "The remaining notes are on the crystal's structure and ground state.", "The gap in r²SCAN+rVV10 is typically 20 to 30% too narrow, by our tests."], "structure": {"cell": {"a": 24.661, "b": 6.468, "c": 6.16}, "sites": [["N", "8b", 0.1507, 0.2172, 0], ["H", "4a", 0, 0.1113, 0.5289], ["H", "4a", 0, 0.3711, 0.7769], ["H", "8b", 0.0868, 0.1691, 0.3414], ["H", "8b", 0.0953, 0.2656, 0.7501], ["H", "8b", 0.1082, 0.4802, 0.9147], ["H", "8b", 0.157, 0.2476, 0.1613], ["H", "8b", 0.1509, 0.0602, 0.9833], ["Zn", "8b", 0.2193, 0.3541, 0.8559], ["C", "4a", 0, 0.1675, 0.3635], ["C", "4a", 0, 0.3136, 0.9427], ["C", "8b", 0.049, 0.2005, 0.2572], ["C", "8b", 0.0494, 0.2737, 0.0444], ["C", "8b", 0.1008, 0.3131, 0.9192], ["S", "8b", 0.2048, 0.3105, 0.4867]], "relaxed_in": "r²SCAN+rVV10", "starting_structure": "a measured one from the Crystallography Open Database"}, "values": {"mean_charges_e": {"N": -1.16, "H": 0.17, "Zn": 0.99, "C": 0.05, "S": -1.04}, "charges_of_unlike_sites_e": {"H1": 0.07, "H2": 0.05, "H3": 0.03, "H4": 0.04, "H5": 0.05, "H6": 0.42, "H7": 0.4, "C1": -0.04, "C2": -0.05, "C3": -0.06, "C4": -0.04, "C5": 0.35}, "mean_basin_volumes_Å3": {"N": 12.9, "H": 5.1, "Zn": 12.8, "C": 9.5, "S": 28.3}}, "ground_state": {"method": "r²SCAN+rVV10", "program": "our DFT code", "energy_above_hull_meV_per_atom": 95, "magnetic_order": "none"}, "run_times": {"this_property": ["Our DFT code, r²SCAN+rVV10 single point with Bader charges (52 atoms, 72 k-points): 25 s on 16 vCPUs (AMD EPYC)."]}}